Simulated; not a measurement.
{"formula": "Ba2Pt2Zn", "space_group": "Immm", "property": "relaxed structure and formation energy", "method": {"name": "r²SCAN", "program": "our DFT code", "known_error": "On alloys and other crystals with few anions or none in our tests, it missed measured formation enthalpies by 0.05 eV per atom and volumes by 1.5% on average. Its competing phases and elements may have used any of our builds. Put on one zero, their energies agreed within 0.13 meV per atom in nine of ten, but about one magnetic run in fifty ended in another state."}, "notes": ["A learned potential took the relaxation's first steps, and DFT finished it. No distortion of lower symmetry was looked for, except any that an order of spins or orbitals brings, so the crystal may be unstable against one.", "The values with spin–orbit coupling rest on a further run, with no atom moved. All the others leave it out. In our tests on six compounds, our DFT code and VASP differed by 0.01 eV per atom on average in the coupling's effect on the formation energy.", "The hull is built from a list of measured and predicted phases of these elements, in the same method. Most of those were relaxed by a learned potential and then loosely by DFT, which in a few left the potential's cell as it was.", "In our tests the cohesive energies of 22 transition metals missed by 0.4 eV per atom on average, and a compound carries its elements' errors in proportion.", "The states at the Fermi level are averaged over about 0.1 eV.", "The formation energy is relative to bcc Ba, fcc Pt and hcp Zn.", "Our list of phases has no other structure of this formula, so none was compared."], "structure": {"cell": {"a": 4.512, "b": 5.867, "c": 9.829}, "sites": [["Ba", "4i", 0, 0, 0.3117], ["Pt", "4g", 0, 0.2362, 0], ["Zn", "2b", 0, 0.5, 0.5]], "relaxed_in": "r²SCAN", "before_relaxation": {"source": "a calculated one from the Alexandria database", "space_group": "Immm", "cell": {"a": 4.541, "b": 5.914, "c": 9.978}, "sites": [["Ba", "4i", 0, 0, 0.3101], ["Pt", "4g", 0, 0.2407, 0], ["Zn", "2b", 0, 0.5, 0.5]]}}, "values": {"formation_energy_eV_per_atom": -0.738, "energy_above_hull_meV_per_atom": 62, "cohesive_energy_eV_per_atom": 4.12, "band_gap_eV": 0.0, "states_at_fermi_level_per_eV_per_atom": 0.59, "unenhanced_sommerfeld_coefficient_mJ_per_K2_per_mol_of_atoms": 1.4, "density_g_per_cm3": 9.32, "volume_Å3_per_atom": 26.02, "magnetic_order": "none", "formation_energy_with_spin_orbit_eV_per_atom": -0.706, "band_gap_with_spin_orbit_eV": 0.0, "states_at_fermi_level_with_spin_orbit_per_eV_per_atom": 0.54, "dimensions_of_bonding": 3, "is_polar": false, "nearest_neighbours_Å": {"Pt–Zn": 2.65, "Ba–Pt": 3.3}, "neighbours": {"Ba": "6 Pt (4 at 3.30 and 2 at 3.36 Å), 4 Zn (2 at 3.47 and 2 at 3.81 Å) and 5 Ba (1 at 3.70 and 4 at 3.89 Å)", "Pt": "2 Zn at 2.65 Å, 2 Pt at 2.77 and 3.10 Å and 6 Ba (4 at 3.30 and 2 at 3.36 Å)", "Zn": "4 Pt at 2.65 Å and 8 Ba (4 at 3.47 and 4 at 3.81 Å) [icosahedron]"}, "lowest_mixture_of_other_formulas": [{"formula": "BaPtZn", "space_group": "P6_3/mmc", "share_of_atoms": 0.6, "formation_energy_eV_per_atom": -0.738, "structure_is_from": "OQMD"}, {"formula": "BaPt", "space_group": "P6_3/mmc", "share_of_atoms": 0.4, "formation_energy_eV_per_atom": -0.893, "structure_is_from": "the Materials Project"}], "energy_above_that_mixture_meV_per_atom": 62}, "notes_on_the_results": {"notes": ["No lower state came from starting with parallel or opposed spins."]}, "run_times": {"relaxation_and_ground_state": ["The learned potential PET-MAD, first guess at the structure, which DFT may not use (5 atoms): 14 s on 4 vCPUs (AMD EPYC).", "Our DFT code, r²SCAN single point, 10 runs: from 8 s (5 atoms, 240 k-points, light settings) to 27 s (10 atoms, 120 k-points, spin-polarised, light settings) on 4 vCPUs (Intel Xeon), summing to 2.7 min.", "Our DFT code, r²SCAN single point, 2 runs (10 atoms, 128 k-points, spin-polarised, light settings): 6 to 10 s each on 16 vCPUs.", "Our DFT code, r²SCAN relaxation (5 atoms, 300 k-points, 6 steps): 26 s on 4 vCPUs (Intel Xeon).", "Our DFT code, r²SCAN single point with band energies (5 atoms, 320 k-points, bands at 322 k-points): 13 s on 16 vCPUs (Intel Xeon).", "Our DFT code, r²SCAN single point with density of states (5 atoms, 135 k-points, 1,080-point k-mesh for the density of states): 27 s on 4 vCPUs (Intel Xeon).", "Our DFT code, r²SCAN+SOC single point with density of states (5 atoms, 135 k-points, 1,080-point k-mesh for the density of states): 21 s on 16 vCPUs (Intel Xeon).", "Together these used 29 vCPU-minutes."]}}